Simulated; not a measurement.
{"formula": "SrICl", "space_group": "P2_1/m", "property": "band gap", "method": {"name": "HSE06, without phonons or spin–orbit coupling, but for the values that name the coupling", "program": "dft"}, "notes": ["The change that spin–orbit coupling makes to the gap is from HSE06 made self-consistent with it.", "Coordinates of k are in the reciprocal axes of the conventional cell."], "caution": "The crystal's structure or ground state is in some doubt; see the notes after the results.", "values": {"band_gap_eV": 5.36, "gap_type": "indirect", "valence_top_at": "zone-boundary point k = (0, 0, 0.5)", "conduction_bottom_at": "Γ", "least_direct_gap_eV": 5.39, "least_direct_gap_at": "Γ", "band_gap_with_spin_orbit_eV": 5.06, "gap_type_with_spin_orbit": "indirect, but nearly direct", "least_direct_gap_with_spin_orbit_eV": 5.07}, "structure": {"cell": {"a": 6.396, "b": 4.68, "c": 7.85, "beta": 109.06}, "sites": [["Sr", "2e", 0.1579, 0.25, 0.2605], ["I", "2e", 0.7172, 0.25, 0.4078], ["Cl", "2e", 0.776, 0.25, 0.9299]], "relaxed_in": "r²SCAN+rVV10", "starting_structure": "a calculated one from the Alexandria database"}, "ground_state": {"method": "r²SCAN+rVV10", "program": "dft", "energy_above_hull_meV_per_atom": 64, "band_gap_eV": 4.86, "band_gap_with_spin_orbit_eV": 4.59, "magnetic_order": "none"}, "notes_on_the_results": {"notes": ["The remaining notes are on the crystal's structure and ground state.", "The crystal lies 64 meV per atom above another structure of this formula, one from the Materials Project in space group Pnma."], "on_the_method": {"known_error": "In our tests on ten ionic halides to which it gave 4 to 6 eV, HSE06 was 1.1 to 2.6 eV narrower than the measured band gap."}}, "run_times": {"this_property": ["HSE06 single point with band energies, 2 runs (6 atoms): 7 s (18 k-points, bands at 1 k-point) and 12 s (24 k-points, bands at 7 k-points) on 16 vCPUs (Intel Xeon).", "HSE06+SOC single point with band energies (6 atoms, 18 k-points, bands at 1 k-point): 35 s on 16 vCPUs (Intel Xeon).", "Together these used 14 vCPU-minutes."]}}